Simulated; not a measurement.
{"subject": "Diffusion of Mg in place of Al, with one Al vacancy, along the Σ3 (111)[1-10] symmetric tilt boundary of RhAl (CsCl type)", "series": ["Vacancies, alone or with a guest, diffusing along the Σ3 (111)[1-10] symmetric tilt boundary of RhAl (CsCl type), in which the moving element changes", "Diffusion of Mg in place of Al, with one Al vacancy, along grain boundaries of RhAl (CsCl type), in which the boundary changes"], "method": "Plane-wave PAW r²SCAN, at a cutoff of 450 eV, with no spin–orbit coupling, zero-point energy, tunnelling or entropy. The periodic cell has 112 sites and one defect, 8.4 Å from its images. Its size is fixed, as are the atoms at its second boundary, 12.4 Å away. The perfect crystal's cell has 128 sites, and meshes that are about as dense. The perfect crystal's lowest form was also relaxed in r²SCAN in a cell of 432 sites. That changes its lowest energy by -0.11 eV in r²SCAN, and the segregation energies count from there. PBEsol and RPBE take r²SCAN's change. The perfect crystal's barriers are still the smaller cell's. A learned potential proposed the defect's forms and the hops between them, some of several atoms at once, within about 4.5 Å of the boundary. An optimiser of ours then relaxed on r²SCAN's forces the forms that might be lowest, and the forms and saddles of the lowest routes, aiming at 0.03 eV/Å, on 6 k-points and with a Gaussian smearing of 0.25 eV. Those runs had no spin. Hops in which atoms pass from site to site in a ring round the cell, or that take an antisite about half its width from the rest of the defect, were left out. Each relaxed hop was traced from end to end, in steps that move no atom by more than about 1 Å, so a short one may have no points but its ends and its top. No frequencies were calculated. Each energy is a single point on 39 k-points, with a search for lower electronic states, extrapolated from a smearing of 0.15 eV. There the program solves a few k-points and interpolates to the rest, and the search's trials take a coarser mesh. The other methods are such single points on r²SCAN's deciding structures, on 39 k-points, scaled to their own volume of RhAl: PBEsol (360 eV, lengths × 0.9977) and RPBE (360 eV, lengths × 1.0142). Lengths, charges and moments are r²SCAN's. A route is a chain of hops that carries Mg on without end, at least partly along the named direction, and its migration barrier is its highest point over that defect's lowest form. A guest and its vacancy or extra atom travel together, within about half the cell's width, so routes on which they part are left out. Of the host's atoms only Al was sent from site to site, so forms and routes with antisites weren't sought, though any that turned up count. They could raise or lower the barrier. Each migration barrier counts from the lowest state in its own cell, so where the boundary binds the mover it can have a higher one than the crystal and still carry more.", "known_errors": "In random cases without a gap, a second search, twice as hard and on another potential, changed the easiest direction's value by 0.03 eV on average (2% of the mean value), and by over 0.1 eV in 4 of 32, and the other direction's by 0.02 eV on average (1% of the mean value), and by over 0.1 eV in 3 of 32. In tests, mostly of metals' grain boundaries, a new search in a cell of about twice the area changed the easiest direction's value by 0.15 eV on average (8% of the mean value), and by over 0.1 eV in 7 of 12, and the other direction's by 0.13 eV on average (6% of the mean value), and by over 0.1 eV in 3 of 11. One ordered boundary or interface at 0 K isn't a real one, which is more disordered and has many routes. ", "lab_check": "Too few measurements could be compared to pass or fail our migration barriers in conducting compounds. The mean error of r²SCAN was 1.56 eV for 3 loosely measured activation energies of guests in films of TiN (205% of their size, with all of ours too high). Such measurements disagree widely, and a film may have open gaps between its grains.", "clean_boundary": {"method": "r²SCAN", "crystal": "CsCl type", "sigma": 3, "disorientation_deg": 60.0, "energy_J_m2": 1.667, "excess_volume_A": 0.4, "work_of_separation_J_m2": 3.26, "roomiest_hole_radius_A": 2.08, "roomiest_hole_radius_in_the_bulk_A": 1.67, "repeat_in_coincidence_cells": 1, "found_by": "A search of 989 trials on interatomic potentials, ranked by the learned PET-MAD, varied the grains' slide, the boundary's number of atoms and its repeat, at the crystal's composition. r²SCAN relaxed the lowest candidates, and this is the lowest of those that ended soundly, or the simplest that ties with it."}, "in_the_perfect_crystal": [{"defect": "Mg in place of Al, with one Al vacancy", "searched": {"PET-MAD": {"starts": 20, "forms": 5, "paths": 4}, "r²SCAN": {"forms": 5, "paths": 2, "further_tops_looked_at": 2}}, "forms": [{"form": "A", "Mg": {"neighbours_A": {"Rh": [2.62, 2.62, 2.62, 2.62, 2.62, 2.62, 2.62, 2.62], "Al": [2.96, 2.96, 2.97, 2.97, 2.98, 2.98]}, "next_atom_beyond_those_A": 4.21, "Voronoi_volume_A3": 13.7, "from_the_nearest_Al_site_A": 0.0, "Bader_charge_e": 1.61}, "emptiest_Al_site_before_it_was_emptied": {"neighbours_A": {"Rh": [2.58, 2.58, 2.58, 2.58, 2.58, 2.58, 2.58, 2.58], "Al": [2.98, 2.98, 2.98, 2.98, 2.98, 2.98]}, "next_atom_beyond_those_A": 4.21, "Voronoi_volume_A3": 13.2}, "nearest_atom_to_that_site_now_A": 2.58, "Mg_to_that_A": 6.66, "over_the_lowest_form_eV": {"r²SCAN": 0.0}}, {"form": "B", "Mg": {"neighbours_A": {"Rh": [2.61, 2.62, 2.62, 2.62, 2.63, 2.63, 2.63, 2.64], "Al": [2.95, 2.95, 2.95, 2.98, 2.98, 2.98]}, "next_atom_beyond_those_A": 4.19, "Voronoi_volume_A3": 13.7, "from_the_nearest_Al_site_A": 0.02, "Bader_charge_e": 1.62}, "emptiest_Al_site_before_it_was_emptied": {"neighbours_A": {"Rh": [2.58, 2.58, 2.58, 2.58, 2.58, 2.58, 2.58, 2.58], "Al": [2.98, 2.98, 2.98, 2.98, 2.98, 2.98]}, "next_atom_beyond_those_A": 4.21, "Voronoi_volume_A3": 13.2}, "nearest_atom_to_that_site_now_A": 2.53, "Mg_to_that_A": 5.13, "over_the_lowest_form_eV": {"r²SCAN": 0.03}}, {"form": "C", "Mg": {"neighbours_A": {"Rh": [2.61, 2.61, 2.62, 2.63, 2.63, 2.63, 2.63, 2.63], "Al": [2.94, 2.95, 2.96, 2.96, 2.98, 2.98]}, "next_atom_beyond_those_A": 4.19, "Voronoi_volume_A3": 13.7, "from_the_nearest_Al_site_A": 0.01, "Bader_charge_e": 1.61}, "emptiest_Al_site_before_it_was_emptied": {"neighbours_A": {"Rh": [2.58, 2.58, 2.58, 2.58, 2.58, 2.58, 2.58, 2.58], "Al": [2.98, 2.98, 2.98, 2.98, 2.98, 2.98]}, "next_atom_beyond_those_A": 4.21, "Voronoi_volume_A3": 13.2}, "nearest_atom_to_that_site_now_A": 2.57, "Mg_to_that_A": 4.2, "over_the_lowest_form_eV": {"r²SCAN": 0.05}}, {"form": "D", "Mg": {"neighbours_A": {"Rh": [2.6, 2.6, 2.6, 2.6, 2.65, 2.65, 2.66, 2.66], "Al": [2.95, 2.95, 2.95, 2.95, 3.03]}, "next_atom_beyond_those_A": 4.12, "Voronoi_volume_A3": 14.1, "from_the_nearest_Al_site_A": 0.06, "Bader_charge_e": 1.6}, "emptiest_Al_site_before_it_was_emptied": {"neighbours_A": {"Rh": [2.58, 2.58, 2.58, 2.58, 2.58, 2.58, 2.58, 2.58], "Al": [2.98, 2.98, 2.98, 2.98, 2.98, 2.98]}, "next_atom_beyond_those_A": 4.21, "Voronoi_volume_A3": 13.2}, "nearest_atom_to_that_site_now_A": 2.59, "Mg_to_that_A": 2.92, "over_the_lowest_form_eV": {"r²SCAN": 0.2}}], "main_hops": [{"hop": 1, "between_forms": ["C", "D"], "atoms_that_move_A": [["Al", 2.86]], "Al_at_the_top": {"neighbours_A": {"Rh": [2.28, 2.28, 2.29, 2.29]}, "next_atom_beyond_those_A": 3.25, "Voronoi_volume_A3": 17.0, "Bader_charge_e": 2.04}, "top_over_its_two_ends_eV": {"r²SCAN": [2.23, 2.08]}, "top_over_the_lowest_form_eV": {"r²SCAN": 2.28}}, {"hop": 2, "between_forms": ["D", "D"], "atoms_that_move_A": [["Mg", 2.85]], "Mg_at_the_top": {"neighbours_A": {"Rh": [2.35, 2.35, 2.35, 2.35]}, "next_atom_beyond_those_A": 3.28, "Voronoi_volume_A3": 17.5, "Bader_charge_e": 1.56}, "top_over_its_two_ends_eV": {"r²SCAN": [2.08, 2.08]}, "top_over_the_lowest_form_eV": {"r²SCAN": 2.28}}], "lowest_route_in_any_direction": {"hops_in_a_repeat": 5, "repeat_A": 2.98, "highest_hop": 2, "migration_barrier_eV": {"r²SCAN": 2.28, "PBEsol": 2.22, "RPBE": 2.04}}}], "at_the_boundary": [{"defect": "Mg in place of Al, with one Al vacancy", "searched": {"PET-MAD": {"starts": 52, "forms": 33, "paths": 41}, "r²SCAN": {"forms": 6, "paths": 4}}, "forms": [{"form": "A", "Mg": {"height_A": 0.0, "neighbours_A": {"Rh": [2.69, 2.69, 2.69, 3.04, 3.04, 3.04, 3.04, 3.04, 3.04]}, "next_atom_beyond_those_A": 3.55, "Voronoi_volume_A3": 19.0, "from_the_nearest_Al_site_A": 1.22}, "emptiest_Al_site_before_it_was_emptied": {"height_A": 1.22, "neighbours_A": {"Al": [2.45, 2.85, 2.85, 2.85], "Rh": [2.46, 2.53, 2.53, 2.53, 2.72, 2.72, 2.72]}, "next_atom_beyond_those_A": 3.99, "Voronoi_volume_A3": 13.6}, "nearest_atom_to_that_site_now_A": 1.22, "Mg_to_that_A": 1.22, "over_the_lowest_form_eV": {"r²SCAN": 0.0}}, {"form": "B", "Mg": {"height_A": 2.66, "neighbours_A": {"Rh": [2.58, 2.58, 2.61, 2.62, 2.69, 2.69, 2.71, 2.71], "Al": [2.84, 2.84, 2.96, 2.96, 3.05]}, "next_atom_beyond_those_A": 3.36, "Voronoi_volume_A3": 14.0, "from_the_nearest_Al_site_A": 0.07}, "emptiest_Al_site_before_it_was_emptied": {"height_A": 1.22, "neighbours_A": {"Al": [2.45, 2.85, 2.85, 2.85], "Rh": [2.46, 2.53, 2.53, 2.53, 2.72, 2.72, 2.72]}, "next_atom_beyond_those_A": 3.99, "Voronoi_volume_A3": 13.6}, "nearest_atom_to_that_site_now_A": 1.48, "Mg_to_that_A": 4.55, "host_atoms_well_off_their_sites": 1, "over_the_lowest_form_eV": {"r²SCAN": 0.49}}, {"form": "C", "Mg": {"height_A": 1.2, "neighbours_A": {"Al": [2.43, 2.81, 2.85, 2.85], "Rh": [2.49, 2.58, 2.58, 2.59, 2.74, 2.74, 2.77]}, "next_atom_beyond_those_A": 3.88, "Voronoi_volume_A3": 13.9, "from_the_nearest_Al_site_A": 0.03}, "emptiest_Al_site_before_it_was_emptied": {"height_A": 1.22, "neighbours_A": {"Al": [2.45, 2.85, 2.85, 2.85], "Rh": [2.46, 2.53, 2.53, 2.53, 2.72, 2.72, 2.72]}, "next_atom_beyond_those_A": 3.99, "Voronoi_volume_A3": 13.6}, "nearest_atom_to_that_site_now_A": 1.34, "Mg_to_that_A": 4.86, "host_atoms_well_off_their_sites": 1, "over_the_lowest_form_eV": {"r²SCAN": 0.81}}, {"form": "D", "Mg": {"height_A": 1.27, "neighbours_A": {"Al": [2.47, 2.88, 2.88], "Rh": [2.48, 2.53, 2.53, 2.68, 2.74, 2.88, 2.88]}, "next_atom_beyond_those_A": 3.94, "Voronoi_volume_A3": 15.1, "from_the_nearest_Al_site_A": 0.15}, "emptiest_Al_site_before_it_was_emptied": {"height_A": 2.71, "neighbours_A": {"Rh": [2.55, 2.55, 2.55, 2.62, 2.62, 2.62, 2.65, 2.71], "Al": [2.85, 2.85, 2.85, 3.01, 3.01, 3.01]}, "next_atom_beyond_those_A": 4.21, "Voronoi_volume_A3": 13.3}, "nearest_atom_to_that_site_now_A": 2.57, "Mg_to_that_A": 2.7, "over_the_lowest_form_eV": {"r²SCAN": 1.95}}], "main_hops": [{"hop": 1, "between_forms": ["D", "B"], "atoms_that_move_A": [["Mg", 2.63], ["Al", 1.46]], "Mg_at_the_top": {"height_A": 1.66, "neighbours_A": {"Rh": [2.39, 2.39, 2.42, 2.46], "Al": [2.78]}, "next_atom_beyond_those_A": 3.25, "Voronoi_volume_A3": 17.4}, "top_over_its_two_ends_eV": {"r²SCAN": [0.54, 2.0]}, "top_over_the_lowest_form_eV": {"r²SCAN": 2.49}}, {"hop": 2, "between_forms": ["C", "one that isn't listed"], "atoms_that_move_A": [["Al", 2.68], ["Al", 1.07]], "Al_at_the_top": {"height_A": 1.67, "neighbours_A": {"Rh": [2.33, 2.33, 2.35, 2.36]}, "next_atom_beyond_those_A": 2.78, "Voronoi_volume_A3": 16.6}, "top_over_the_lowest_form_eV": {"r²SCAN": 2.61}}, {"hop": 3, "between_forms": ["D", "C"], "atoms_that_move_A": [["Al", 2.68], ["Al", 1.31]], "Al_at_the_top": {"height_A": 1.64, "neighbours_A": {"Rh": [2.31, 2.32, 2.35, 2.37]}, "next_atom_beyond_those_A": 2.77, "Voronoi_volume_A3": 16.6}, "top_over_its_two_ends_eV": {"r²SCAN": [0.72, 1.87]}, "top_over_the_lowest_form_eV": {"r²SCAN": 2.68}}], "lowest_route_along_[1-10]": {"hops_in_a_repeat": 8, "repeat_A": {"[1-10]": 2.11, "[11-2]": 3.65}, "highest_hop": 3, "migration_barrier_eV": {"r²SCAN": 2.68, "PBEsol": 2.71, "RPBE": 2.46}}, "lowest_route_along_[11-2]": {"hops_in_a_repeat": 8, "repeat_A": {"[1-10]": 2.11, "[11-2]": 3.65}, "highest_hop": 3, "migration_barrier_eV": {"r²SCAN": 2.68, "PBEsol": 2.71, "RPBE": 2.46}}}], "result": {"in the perfect crystal": {"migration_barrier_eV": {"r²SCAN": 2.28, "PBEsol": 2.22, "RPBE": 2.04}}, "along [1-10]": {"migration_barrier_eV": {"r²SCAN": 2.68, "PBEsol": 2.71, "RPBE": 2.46}}, "along [11-2]": {"migration_barrier_eV": {"r²SCAN": 2.68, "PBEsol": 2.71, "RPBE": 2.46}}, "segregation_energy_eV_negative_if_bound": {"r²SCAN": -0.93, "PBEsol": -1.13, "RPBE": -0.94}, "easiest_top_over_the_lowest_state_in_the_perfect_crystal_eV": {"r²SCAN": 1.75, "PBEsol": 1.57, "RPBE": 1.52}, "easiest_direction_less_the_perfect_crystal_eV": {"r²SCAN": 0.39, "PBEsol": 0.49, "RPBE": 0.42}, "agreement": "The methods agree on the sign. In r²SCAN, PBEsol and RPBE the migration barrier is higher along the boundary. They span 0.10 eV, or 20% of the largest.", "with_the_segregation_energy_counted": {"about": "That difference plus the segregation energy is the change in the activation energy of the flux that this defect carries, while it's dilute and in equilibrium with the perfect crystal. A strongly bound one soon fills its sites, and then gains less. Another defect may carry more.", "easiest_direction_less_the_perfect_crystal_eV": {"r²SCAN": -0.53, "PBEsol": -0.64, "RPBE": -0.52}, "agreement": "The methods agree on the sign. In r²SCAN, PBEsol and RPBE that flux has a lower activation energy along the boundary. They span 0.12 eV, or 19% of the largest."}, "log10_rates": {"about": "The common logarithm of (kT/h) exp(−E/kT), per second, with that migration barrier as E. The prefactor is assumed, and entropies and correlation are left out, so it may be off by a few powers of ten. It's for a defect that is already there.", "at_100_C": {"easiest direction": {"r²SCAN": -23.3, "PBEsol": -23.7, "RPBE": -20.3, "spread": 3.4}, "perfect crystal": {"r²SCAN": -17.9, "PBEsol": -17.1, "RPBE": -14.7, "spread": 3.2}}, "at_400_C": {"easiest direction": {"r²SCAN": -6.9, "PBEsol": -7.1, "RPBE": -5.3, "spread": 1.8}, "perfect crystal": {"r²SCAN": -3.9, "PBEsol": -3.5, "RPBE": -2.1, "spread": 1.8}}}}, "structures": {"of": "Mg in place of Al, with one Al vacancy, at the boundary, relaxed in r²SCAN", "cell_A": [[8.4246, 0.0, 0.0], [4.2123, 7.2959, 0.0], [0.0, 0.0, 24.8671]], "boundary_at_z_A": 12.43, "symbols": "Rh Rh Rh Rh Rh Rh Rh Rh Rh Rh Rh Rh Al Al Al Al Al Al Al Al Rh Rh Rh Rh Rh Rh Rh Rh Rh Rh Rh Rh Rh Rh Rh Rh Rh Rh Rh Rh Rh Rh Rh Rh Rh Rh Rh Rh Rh Rh Rh Rh Rh Rh Rh Rh Rh Rh Rh Rh Rh Rh Rh Rh Al Al Al Al Al Al Al Al Al Al Al Al Al Al Al Al Al Al Al Al Al Al Al Al Al Al Al Al Al Al Al Al Al Al Al Al Al Al Al Al Al Al Al Al Al Al Mg", "lowest_form_A": [[2.11, 1.22, 0.0], [4.21, 2.43, 1.93], [4.21, 2.43, 22.93], [4.21, 4.86, 0.0], [6.32, 6.08, 1.93], [6.32, 6.08, 22.93], [6.32, 1.22, 0.0], [8.43, 2.43, 1.93], [8.43, 2.43, 22.93], [8.43, 4.86, 0.0], [10.53, 6.08, 1.93], [10.53, 6.08, 22.93], [0.0, 0.0, 1.22], [0.0, 0.0, 23.64], [2.11, 3.65, 1.22], [2.11, 3.65, 23.64], [4.21, 0.0, 1.22], [4.21, 0.0, 23.64], [6.32, 3.65, 1.22], [6.32, 3.65, 23.64], [0.0, 0.0, 3.7], [2.1, 1.21, 5.39], [4.21, 2.43, 7.11], [0.0, -0.0, 8.85], [2.1, 1.21, 10.59], [4.21, 2.43, 12.43], [2.09, 1.21, 14.28], [0.0, -0.0, 16.02], [4.21, 2.43, 17.76], [2.1, 1.21, 19.48], [0.0, 0.0, 21.17], [2.11, 3.65, 3.69], [4.21, 4.87, 5.39], [6.32, 6.08, 7.11], [2.11, 3.64, 8.78], [4.21, 4.88, 10.59], [6.54, 5.95, 12.43], [4.21, 4.88, 14.28], [2.11, 3.64, 16.09], [6.32, 6.08, 17.76], [4.21, 4.87, 19.48], [2.11, 3.65, 21.18], [4.21, 0.0, 3.69], [6.32, 1.21, 5.39], [8.43, 2.43, 7.11], [4.21, 0.0, 8.78], [6.33, 1.21, 10.59], [8.42, 2.69, 12.43], [6.33, 1.21, 14.28], [4.21, 0.0, 16.09], [8.42, 2.43, 17.76], [6.32, 1.21, 19.48], [4.21, 0.0, 21.18], [6.32, 3.65, 3.69], [8.43, 4.86, 5.38], [10.53, 6.08, 7.11], [6.32, 3.64, 8.78], [8.43, 4.86, 10.46], [10.31, 5.95, 12.43], [8.42, 4.86, 14.41], [6.32, 3.64, 16.09], [10.53, 6.08, 17.76], [8.42, 4.86, 19.49], [6.32, 3.65, 21.18], [2.1, 1.22, 2.73], [4.21, 2.43, 4.51], [0.0, -0.0, 6.3], [2.1, 1.21, 8.03], [4.21, 2.43, 9.78], [4.21, 2.43, 15.08], [2.1, 1.21, 16.84], [0.0, -0.0, 18.57], [4.21, 2.43, 20.36], [2.1, 1.22, 22.14], [4.21, 4.86, 2.73], [6.32, 6.08, 4.5], [2.11, 3.64, 6.24], [4.21, 4.87, 8.03], [6.28, 6.1, 9.8], [2.11, 3.64, 11.22], [2.1, 3.64, 13.65], [6.28, 6.1, 15.07], [4.21, 4.87, 16.84], [2.11, 3.64, 18.62], [6.32, 6.08, 20.36], [4.21, 4.86, 22.14], [6.32, 1.22, 2.73], [8.43, 2.43, 4.5], [4.21, 0.0, 6.24], [6.33, 1.21, 8.03], [8.43, 2.38, 9.8], [4.21, -0.0, 11.22], [4.21, -0.0, 13.65], [8.42, 2.38, 15.07], [6.33, 1.21, 16.84], [4.21, 0.0, 18.62], [8.43, 2.43, 20.36], [6.32, 1.22, 22.14], [8.42, 4.86, 2.72], [10.53, 6.08, 4.5], [6.32, 3.64, 6.24], [8.43, 4.86, 7.97], [10.57, 6.1, 9.8], [6.32, 3.64, 11.22], [6.32, 3.64, 13.65], [10.57, 6.1, 15.07], [8.42, 4.86, 16.9], [6.32, 3.64, 18.62], [10.53, 6.08, 20.36], [8.43, 4.86, 22.14], [0.0, -0.0, 12.43]], "top_of_the_easiest_route_A": [[2.11, 1.22, 0.0], [4.21, 2.43, 1.93], [4.21, 2.43, 22.93], [4.21, 4.86, 0.0], [6.32, 6.08, 1.93], [6.32, 6.08, 22.93], [6.32, 1.22, 0.0], [8.43, 2.43, 1.93], [8.43, 2.43, 22.93], [8.43, 4.86, 0.0], [10.53, 6.08, 1.93], [10.53, 6.08, 22.93], [0.0, 0.0, 1.22], [0.0, 0.0, 23.64], [2.11, 3.65, 1.22], [2.11, 3.65, 23.64], [4.21, 0.0, 1.22], [4.21, 0.0, 23.64], [6.32, 3.65, 1.22], [6.32, 3.65, 23.64], [-0.0, -0.01, 3.68], [2.1, 1.21, 5.35], [4.2, 2.42, 7.07], [-0.03, 0.0, 8.71], [2.15, 1.18, 10.48], [4.14, 2.38, 12.49], [2.12, 1.25, 14.41], [0.01, 0.01, 16.12], [4.22, 2.45, 17.79], [2.11, 1.23, 19.5], [0.0, 0.01, 21.19], [2.1, 3.64, 3.67], [4.2, 4.85, 5.36], [6.31, 6.06, 7.05], [2.08, 3.6, 8.73], [4.0, 4.76, 10.5], [6.42, 6.21, 12.65], [4.25, 4.88, 14.33], [2.12, 3.67, 16.11], [6.33, 6.09, 17.79], [4.22, 4.87, 19.5], [2.11, 3.65, 21.19], [4.21, -0.01, 3.68], [6.31, 1.2, 5.36], [8.41, 2.42, 7.06], [4.22, -0.01, 8.75], [6.29, 1.26, 10.61], [8.51, 2.43, 12.51], [6.34, 1.25, 14.34], [4.23, 0.02, 16.12], [8.43, 2.44, 17.79], [6.32, 1.23, 19.5], [4.22, 0.0, 21.19], [6.31, 3.64, 3.68], [8.42, 4.85, 5.35], [10.52, 6.05, 7.06], [6.31, 3.58, 8.74], [8.59, 4.83, 10.54], [10.48, 6.07, 12.5], [8.42, 4.87, 14.37], [6.33, 3.66, 16.05], [10.54, 6.09, 17.79], [8.43, 4.87, 19.5], [6.32, 3.65, 21.18], [2.1, 1.21, 2.72], [4.21, 2.42, 4.49], [-0.01, -0.02, 6.23], [2.1, 1.16, 7.98], [4.24, 2.4, 9.74], [0.0, 0.04, 13.66], [4.24, 2.46, 15.12], [2.12, 1.23, 16.92], [0.0, 0.01, 18.65], [4.22, 2.44, 20.38], [2.11, 1.22, 22.16], [4.21, 4.86, 2.72], [6.31, 6.07, 4.51], [2.1, 3.63, 6.22], [4.22, 4.86, 7.99], [2.08, 3.47, 11.23], [2.12, 3.69, 13.65], [6.33, 6.09, 15.19], [4.23, 4.87, 16.89], [2.12, 3.66, 18.64], [6.32, 6.08, 20.39], [4.21, 4.87, 22.15], [6.32, 1.21, 2.72], [8.42, 2.42, 4.49], [4.2, -0.02, 6.23], [6.31, 1.18, 8.01], [8.38, 2.4, 9.76], [4.17, -0.06, 11.2], [4.26, 0.04, 13.66], [8.43, 2.46, 15.13], [6.33, 1.24, 16.89], [4.22, 0.01, 18.64], [8.43, 2.44, 20.38], [6.32, 1.22, 22.15], [8.42, 4.86, 2.72], [10.52, 6.07, 4.49], [6.31, 3.64, 6.23], [8.39, 4.86, 8.0], [10.53, 6.16, 9.71], [6.29, 4.77, 10.79], [6.33, 3.62, 13.31], [10.55, 6.09, 15.13], [8.43, 4.87, 16.9], [6.33, 3.66, 18.61], [10.54, 6.09, 20.38], [8.43, 4.87, 22.15], [0.08, -0.1, 11.2]]}, "run_times": ["search for forms and paths on the learned potential PET-MAD (111 atoms): 368 s on 16 vCPUs (Intel Xeon).", "force constants on the learned potential PET-MAD, from which DFT's optimiser starts, 4 runs (111 atoms): 37 to 86 s each on 8 vCPUs (AMD EPYC, Intel Xeon).", "r²SCAN relaxations of forms, paths and saddles in the DFT code, 4 runs (111 atoms): 14 to 43 s each on one H100.", "search for forms and paths on the learned potential PET-MAD, 8 runs (111 to 127 atoms): 2 to 181 s each on 8 vCPUs (AMD EPYC, Intel Xeon).", "r²SCAN single point, with a search for lower electronic states, in the DFT code, 8 runs (111 to 112 atoms): 684 to 1,022 s each on 8 vCPUs (AMD EPYC 9755, Intel Xeon).", "PBEsol stresses of the perfect crystal, for its lattice, in the DFT code (2 atoms): 10 s on 16 vCPUs (AMD EPYC).", "PBEsol single point, with a search for lower electronic states, in the DFT code, 3 runs (111 to 112 atoms): 334 to 354 s each on 8 vCPUs (AMD EPYC 9755, Intel Xeon).", "RPBE stresses of the perfect crystal, for its lattice, in the DFT code (2 atoms): 8 s on 16 vCPUs (AMD EPYC).", "RPBE single point, with a search for lower electronic states, in the DFT code, 3 runs (111 to 112 atoms): 334 to 450 s each on 8 vCPUs (AMD EPYC, AMD EPYC 9755).", "r²SCAN relaxations of forms, paths and saddles in the DFT code, 6 runs (127 atoms): 270 to 623 s each on 8 vCPUs (AMD EPYC 9755).", "r²SCAN single point, with a search for lower electronic states, in the DFT code, 9 runs (127 to 432 atoms): 30 to 131 s each on one H100.", "PBEsol single point, with a search for lower electronic states, in the DFT code, 4 runs (127 atoms): 18 s each on one H100.", "RPBE single point, with a search for lower electronic states, in the DFT code, 4 runs (127 atoms): 18 to 25 s each on one H100.", "r²SCAN single point, with a search for lower electronic states, in the DFT code (128 atoms): 207 s on 16 vCPUs (AMD EPYC).", "PBEsol single point, with a search for lower electronic states, in the DFT code (128 atoms): 87 s on 16 vCPUs (AMD EPYC).", "RPBE single point, with a search for lower electronic states, in the DFT code (128 atoms): 80 s on 16 vCPUs (AMD EPYC).", "r²SCAN relaxation (127 atoms): 108 s on 8 vCPUs (AMD EPYC 9755).", "r²SCAN relaxation (431 atoms): 15 s on one H100."]}